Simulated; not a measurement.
{"formula": "Cs2Tl2IrO4", "space_group": "C2/m", "property": "band gap", "method": {"name": "HSE06, without phonons or spin–orbit coupling", "program": "dft", "known_error": "In our one test on a magnet of a 4d or 5d metal HSE06's gap was about 2 eV wider than the measured one, and in 44 magnetic insulators of 3d metals it missed by 0.7 eV on average."}, "notes": ["Whether the gap is direct is judged in the zone of the magnetic cell, which is twice as large as the crystal's primitive cell and folds its bands.", "Spin–orbit coupling, which is left out, may change this gap.", "The remaining notes are on the crystal's structure and ground state.", "The magnetic orders were compared without spin–orbit coupling, which is strong on Ir, and can change which is lowest.", "r²SCAN+rVV10 can choose the wrong magnetic order, or give one to a crystal that really has none."], "values": {"band_gap_eV": 1.9, "gap_type": "indirect", "least_direct_gap_eV": 1.93, "band_gap_with_spin_orbit_eV": null}, "structure": {"cell": {"a": 10.739, "b": 6.369, "c": 6.698, "beta": 118.22}, "sites": [["Cs", "4i", 0.3853, 0, 0.161], ["Tl", "4i", 0.1723, 0, 0.5523], ["Ir", "2a", 0, 0, 0], ["O", "8j", 0.1151, 0.2088, 0.2119]], "relaxed_in": "r²SCAN+rVV10", "starting_structure": "a calculated one, made by putting other elements into a structure from the Materials Project or the Crystallography Open Database and relaxing it with the learned potential PET-OMat"}, "ground_state": {"method": "r²SCAN+rVV10", "program": "dft", "energy_above_hull_meV_per_atom": 51, "band_gap_eV": 0.9, "band_gap_with_spin_orbit_eV": 0.78, "magnetic_order": "antiferromagnetic"}, "notes_on_the_results": {"notes": ["HSE06 with spin–orbit coupling isn't set up here for magnets. The change that the coupling makes in r²SCAN+rVV10 would leave a gap of 1.78 eV, but what it does to this partly filled shell there needn't hold in HSE06."]}, "run_times": {"this_property": ["HSE06 single point with band energies (18 atoms, 18 k-points, bands at 9 k-points, spin-polarised): 20 s on 16 vCPUs (AMD EPYC)."]}}